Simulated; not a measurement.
{"formula": "Mg2NiO3", "space_group": "P-3m1", "property": "electric field gradients and quadrupole couplings", "method": {"name": "r²SCAN+U (U = 2.4 eV on Ni)", "program": "our DFT code", "known_error": "In our tests on 74 crystals, none a known magnet or with a U, 83 quadrupole couplings lay typically 10% from the measured ones, but small ones can be far off, and in four salts with nearly degenerate d orbitals Fe's Mössbauer splittings were mostly 1.6 to 3 times too large."}, "notes": ["The gradients are for atoms at rest. Vzz is the tensor's principal value of largest size. A coupling is the size of eQVzz/h, for the isotope's tabulated quadrupole moment Q (Stone, IAEA, INDC(NDS)-0833, 2021). A site's number counts its element's sites in the structure's order.", "The gradient at Ni is less sure than the known error says. In our repeats of gradients over 0.3 × 10²¹ V/m² that passed our other checks, our DFT code's and VASP's sizes differed by over a quarter at 17 of 48 sites of Ni and 12 of 44 of Ir, against 4% of all others.", "The gradients are those of the magnetic state, whose order, uneven filling of the orbitals or slight distortion can give a site a gradient or an asymmetry that the structure's symmetry forbids. Where it makes a site's atoms differ, the largest is given. An NQR line leaves out the hyperfine field of that order, which would split it.", "The remaining notes are on the crystal's structure and ground state.", "In our tests on oxides of divalent Mn or Ni, the gap in r²SCAN with a U was mostly too narrow, by up to 1.8 eV.", "r²SCAN+U can choose the wrong magnetic order, or give one to a crystal that really has none."], "caution": "The crystal's structure or ground state is in some doubt; see the notes after the results.", "values": {"sites": {"Mg": {"Vzz_1e21_V_per_m2": 0.087, "asymmetry": 0.0, "Vzz_axis": "along c", "isotope": "25Mg", "quadrupole_coupling_size_MHz": 0.42, "highest_NQR_line_MHz": 0.126}, "Ni": {"Vzz_1e21_V_per_m2": 0.113, "asymmetry": 0.0, "isotope": "61Ni", "quadrupole_coupling_size_MHz": 0.442, "highest_NQR_line_MHz": 0.221}, "O1": {"Vzz_1e21_V_per_m2": 0.014, "asymmetry": 0.0, "isotope": "17O", "quadrupole_coupling_size_MHz": 0.0088, "highest_NQR_line_MHz": 0.0026}, "O2": {"Vzz_1e21_V_per_m2": -0.21, "asymmetry": 0.0, "isotope": "17O", "quadrupole_coupling_size_MHz": 0.133, "highest_NQR_line_MHz": 0.04}}}, "structure": {"cell": {"a": 2.975, "c": 7.231}, "sites": [["Mg", "2d", "1/3", "2/3", 0.3321], ["Ni", "1a", 0, 0, 0], ["O", "1b", 0, 0, 0.5], ["O", "2d", "1/3", "2/3", 0.8319]], "relaxed_in": "r²SCAN+U (U = 2.4 eV on Ni)", "starting_structure": "a calculated one from the Open Quantum Materials Database"}, "ground_state": {"method": "r²SCAN+U", "program": "our DFT code", "energy_above_hull_meV_per_atom": 12, "magnetic_order": "ferromagnetic", "kind_of_order_is_decided_in_this_method": false}, "notes_on_the_results": {"notes": ["The remaining notes are on the crystal's structure and ground state.", "Another structure of this formula, one from OQMD in space group Immm, lies 9 meV per atom below the crystal.", "The magnetic order is undecided, since the lowest states are too close to rank with confidence.", "The gap depends on the order: in r²SCAN+U and on the same k-points, another state, with opposed spins and no net moment, has a gap that is 0.08 eV wider."]}, "run_times": {"this_property": ["Our DFT code, r²SCAN+U single point with electric field gradients (6 atoms, 882 k-points, spin-polarised): 26 s on 4 vCPUs (AMD EPYC)."]}}